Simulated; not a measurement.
{"material": "amorphous Sn₀.₆Ta₀.₄O₂.₂ on 4H-SiC", "family": "amorphous insulators on GaN and silicon carbide", "design": {"channel": "4H-SiC", "host": "Sn", "guest": "Ta", "share": 0.4, "nitrogen": 0}, "what": "one periodic stack of amorphous Sn₀.₆Ta₀.₄O₂.₂ and 4H-SiC(0001), with two interfaces", "formula": "Sn18Ta12C120H24O78Si120", "method": "Quenched from the melt with the learned potential PET-MAD, and partly relaxed in r²SCAN with the channel's inner planes held. The barriers use this stack's line-up, HSE06 edges for the channel, and dielectric-dependent PBE0 edges for the vibrating glass. The channel is two mirrored halves, whose backs are capped with hydrogen and face each other across a gap.", "check_against_measurements": {"summary": "Barriers for holes were compared with 18 photoemission values from three groups, mostly of simple oxides on GaN. A change of insulator within one group's values was 0.63 eV off, against 1.03 eV for predicting no change, but among the metal oxides alone it was hardly better than predicting no change. Barriers for electrons failed the same check (1.6 eV off, no better than no change), and oxynitrides, the interface's own dipole and the other properties are unchecked.", "properties": {"barrier for holes": {"bar": "missed, with an error in a change of 0.63 eV, where 0.5 was allowed and predicting no change gives 1.03", "least_change_taken_as_resolved": "0.65 eV"}}, "failed": {"barrier for electrons": "an error in a change of 1.63 eV, against a bar of 0.50 and 1.60 for predicting no change"}}, "known_limit": "Against 12 measured cases on GaN and SiC, ten of this method's conduction edges were within about 0.8 eV, as often high as low. MgO's was about 3 eV too low, and that of an oxide of Al and Ti 1.5 eV too high. So a change in the barrier for electrons between insulators was no better than predicting none.", "caveats": ["By our own rule, a cell is partly crystallised if its cations' strongest Bragg peak is over half a perfect crystal's. Glassy ones have 0.15 to 0.4 of it, and some lie between.", "The hybrid's gaps of these glasses can miss those of real films by about 2 eV either way. Silica's is 9.9 eV against a measured 8.9 (Afanas'ev and Stesmans, 2000), and MgO's barriers on GaN are 2.3 eV for holes and 0.1 for electrons, against a measured 1.2 and 2.8 (Supardan and colleagues, 2019)."], "quench_ps": 13.8, "partly_crystallised": false, "strongest_bragg_peak_of_the_cations": 0.472, "barriers_ev": {"electrons": -0.821, "holes": 2.117}, "r2scan_gap_at_one_k_point_ev": 1.597, "largest_force_left_ev_angstrom": 0.587, "structure_from_learned_potential": {"lattice_angstrom": [[9.228, 5.328, 0.0], [-9.228, 5.328, 0.0], [0.0, 0.0, 45.599]], "sites_fractional": [["Si", 0.0005, 0.5033, 0.6011], ["Si", 0.1688, 0.8361, 0.6006], ["Si", 0.9983, 0.9975, 0.6026], ["Si", 0.1709, 0.3327, 0.6022], ["Si", 0.3345, 0.6683, 0.6011], ["Si", 0.3353, 0.1663, 0.6001], ["Si", 0.5012, 0.5034, 0.5991], ["Si", 0.666, 0.8359, 0.6016], ["Si", 0.4989, 0.0017, 0.6011], ["Si", 0.6668, 0.3354, 0.6008], ["Si", 0.8314, 0.666, 0.6007], ["Si", 0.8356, 0.1729, 0.6032], ["C", 0.1674, 0.6681, 0.5876], ["C", 0.3336, 0.0007, 0.5862], ["C", 0.1658, 0.1646, 0.5879], ["C", 0.3332, 0.5009, 0.587], ["C", 0.5003, 0.8351, 0.5873], ["C", 0.5006, 0.3354, 0.5868], ["C", 0.6678, 0.6705, 0.5865], ["C", 0.8338, 0.0036, 0.5889], ["C", 0.6681, 0.1686, 0.5879], ["C", 0.834, 0.501, 0.5869], ["C", 0.9995, 0.8329, 0.5876], ["C", 0.0034, 0.3364, 0.5886], ["Si", 0.1667, 0.6667, 0.5459], ["Si", 0.3332, 1.0, 0.5455], ["Si", 0.166, 0.166, 0.5463], ["Si", 0.3329, 0.5, 0.5458], ["Si", 0.5002, 0.8337, 0.546], ["Si", 0.5001, 0.3335, 0.5456], ["Si", 0.667, 0.6677, 0.5456], ["Si", 0.8333, 0.0009, 0.5467], ["Si", 0.6671, 0.1669, 0.5463], ["Si", 0.8335, 0.5002, 0.5457], ["Si", 0.9998, 0.8334, 0.5461], ["Si", 0.0005, 0.3337, 0.5465], ["C", 0.1667, 0.5, 0.5321], ["C", 0.3333, 0.8333, 0.5321], ["C", 0.1667, 1.0, 0.5321], ["C", 0.3333, 0.3333, 0.5321], ["C", 0.5, 0.6667, 0.5321], ["C", 0.5, 0.1667, 0.5321], ["C", 0.6667, 0.5, 0.5321], ["C", 0.8333, 0.8333, 0.5321], ["C", 0.6667, 1.0, 0.5321], ["C", 0.8333, 0.3333, 0.5321], ["C", 0.0, 0.6667, 0.5321], ["C", 0.0, 0.1667, 0.5321], ["Si", 0.1667, 0.5, 0.4905], ["Si", 0.3333, 0.8333, 0.4905], ["Si", 0.1667, 1.0, 0.4905], ["Si", 0.3333, 0.3333, 0.4905], ["Si", 0.5, 0.6667, 0.4905], ["Si", 0.5, 0.1667, 0.4905], ["Si", 0.6667, 0.5, 0.4905], ["Si", 0.8333, 0.8333, 0.4905], ["Si", 0.6667, 1.0, 0.4905], ["Si", 0.8333, 0.3333, 0.4905], ["Si", 0.0, 0.6667, 0.4905], ["Si", 0.0, 0.1667, 0.4905], ["C", 0.1667, 0.6667, 0.4767], ["C", 0.3333, 0.0, 0.4767], ["C", 0.1667, 0.1667, 0.4767], ["C", 0.3333, 0.5, 0.4767], ["C", 0.5, 0.8333, 0.4767], ["C", 0.5, 0.3333, 0.4767], ["C", 0.6667, 0.6667, 0.4767], ["C", 0.8333, 0.0, 0.4767], ["C", 0.6667, 0.1667, 0.4767], ["C", 0.8333, 0.5, 0.4767], ["C", 0.0, 0.8333, 0.4767], ["C", 0.0, 0.3333, 0.4767], ["Si", 0.1667, 0.6667, 0.4353], ["Si", 0.3333, 0.0, 0.4353], ["Si", 0.1667, 0.1667, 0.4353], ["Si", 0.3333, 0.5, 0.4353], ["Si", 0.5, 0.8333, 0.4353], ["Si", 0.5, 0.3333, 0.4353], ["Si", 0.6667, 0.6667, 0.4353], ["Si", 0.8333, 0.0, 0.4353], ["Si", 0.6667, 0.1667, 0.4353], ["Si", 0.8333, 0.5, 0.4353], ["Si", 0.0, 0.8333, 0.4353], ["Si", 0.0, 0.3333, 0.4353], ["C", 1.0, 0.5, 0.4216], ["C", 0.1667, 0.8333, 0.4216], ["C", 0.0, 0.0, 0.4216], ["C", 0.1667, 0.3333, 0.4216], ["C", 0.3333, 0.6667, 0.4216], ["C", 0.3333, 0.1667, 0.4216], ["C", 0.5, 0.5, 0.4216], ["C", 0.6667, 0.8333, 0.4216], ["C", 0.5, 1.0, 0.4216], ["C", 0.6667, 0.3333, 0.4216], ["C", 0.8333, 0.6667, 0.4216], ["C", 0.8333, 0.1667, 0.4216], ["Si", 1.0, 0.5, 0.3801], ["Si", 0.1667, 0.8333, 0.3801], ["Si", 0.0, 0.0, 0.3801], ["Si", 0.1667, 0.3333, 0.3801], ["Si", 0.3333, 0.6667, 0.3801], ["Si", 0.3333, 0.1667, 0.3801], ["Si", 0.5, 0.5, 0.3801], ["Si", 0.6667, 0.8333, 0.3801], ["Si", 0.5, 1.0, 0.3801], ["Si", 0.6667, 0.3333, 0.3801], ["Si", 0.8333, 0.6667, 0.3801], ["Si", 0.8333, 0.1667, 0.3801], ["C", 0.1667, 0.6667, 0.3663], ["C", 0.3333, 0.0, 0.3663], ["C", 0.1667, 0.1667, 0.3663], ["C", 0.3333, 0.5, 0.3663], ["C", 0.5, 0.8333, 0.3663], ["C", 0.5, 0.3333, 0.3663], ["C", 0.6667, 0.6667, 0.3663], ["C", 0.8333, 0.0, 0.3663], ["C", 0.6667, 0.1667, 0.3663], ["C", 0.8333, 0.5, 0.3663], ["C", 0.0, 0.8333, 0.3663], ["C", 0.0, 0.3333, 0.3663], ["H", 0.1667, 0.6667, 0.3428], ["H", 0.3333, 0.0, 0.3428], ["H", 0.1667, 0.1667, 0.3428], ["H", 0.3333, 0.5, 0.3428], ["H", 0.5, 0.8333, 0.3428], ["H", 0.5, 0.3333, 0.3428], ["H", 0.6667, 0.6667, 0.3428], ["H", 0.8333, 0.0, 0.3428], ["H", 0.6667, 0.1667, 0.3428], ["H", 0.8333, 0.5, 0.3428], ["H", 0.0, 0.8333, 0.3428], ["H", 0.0, 0.3333, 0.3428], ["Si", 0.0014, 0.5015, 0.0008], ["Si", 0.1656, 0.8358, 0.9998], ["Si", 0.9983, 0.9993, 0.0002], ["Si", 0.1659, 0.335, 0.0002], ["Si", 0.3371, 0.6713, 0.9997], ["Si", 0.3349, 0.1717, 0.9995], ["Si", 0.4994, 0.4993, 0.9986], ["Si", 0.6678, 0.8378, 0.0007], ["Si", 0.5013, 0.0005, 0.9996], ["Si", 0.6623, 0.3346, 0.9983], ["Si", 0.8354, 0.6704, 0.0001], ["Si", 0.8369, 0.169, 0.0004], ["C", 0.1685, 0.6698, 0.0133], ["C", 0.3342, 0.0025, 0.0128], ["C", 0.1658, 0.1672, 0.0132], ["C", 0.334, 0.5022, 0.0131], ["C", 0.5014, 0.8357, 0.0146], ["C", 0.5, 0.3353, 0.0144], ["C", 0.6663, 0.6684, 0.0128], ["C", 0.8345, 0.0022, 0.0145], ["C", 0.6682, 0.1695, 0.0124], ["C", 0.8322, 0.5005, 0.0128], ["C", 0.0008, 0.8355, 0.0146], ["C", 0.0002, 0.3349, 0.0147], ["Si", 0.1672, 0.6674, 0.055], ["Si", 0.3335, 0.0005, 0.0547], ["Si", 0.1666, 0.1667, 0.0548], ["Si", 0.3337, 0.5004, 0.0547], ["Si", 0.5002, 0.8337, 0.0554], ["Si", 0.5001, 0.3337, 0.0551], ["Si", 0.6663, 0.6666, 0.0547], ["Si", 0.8336, 0.0004, 0.0555], ["Si", 0.6669, 0.1674, 0.0546], ["Si", 0.8326, 0.4997, 0.0547], ["Si", 0.0002, 0.8338, 0.0554], ["Si", 0.9999, 0.3334, 0.0555], ["C", 0.1667, 0.5, 0.0689], ["C", 0.3333, 0.8333, 0.0689], ["C", 0.1667, 1.0, 0.0689], ["C", 0.3333, 0.3333, 0.0689], ["C", 0.5, 0.6667, 0.0689], ["C", 0.5, 0.1667, 0.0689], ["C", 0.6667, 0.5, 0.0689], ["C", 0.8333, 0.8333, 0.0689], ["C", 0.6667, 1.0, 0.0689], ["C", 0.8333, 0.3333, 0.0689], ["C", 0.0, 0.6667, 0.0689], ["C", 0.0, 0.1667, 0.0689], ["Si", 0.1667, 0.5, 0.1104], ["Si", 0.3333, 0.8333, 0.1104], ["Si", 0.1667, 1.0, 0.1104], ["Si", 0.3333, 0.3333, 0.1104], ["Si", 0.5, 0.6667, 0.1104], ["Si", 0.5, 0.1667, 0.1104], ["Si", 0.6667, 0.5, 0.1104], ["Si", 0.8333, 0.8333, 0.1104], ["Si", 0.6667, 1.0, 0.1104], ["Si", 0.8333, 0.3333, 0.1104], ["Si", 0.0, 0.6667, 0.1104], ["Si", 0.0, 0.1667, 0.1104], ["C", 0.1667, 0.6667, 0.1243], ["C", 0.3333, 0.0, 0.1243], ["C", 0.1667, 0.1667, 0.1243], ["C", 0.3333, 0.5, 0.1243], ["C", 0.5, 0.8333, 0.1243], ["C", 0.5, 0.3333, 0.1243], ["C", 0.6667, 0.6667, 0.1243], ["C", 0.8333, 0.0, 0.1243], ["C", 0.6667, 0.1667, 0.1243], ["C", 0.8333, 0.5, 0.1243], ["C", 0.0, 0.8333, 0.1243], ["C", 0.0, 0.3333, 0.1243], ["Si", 0.1667, 0.6667, 0.1657], ["Si", 0.3333, 0.0, 0.1657], ["Si", 0.1667, 0.1667, 0.1657], ["Si", 0.3333, 0.5, 0.1657], ["Si", 0.5, 0.8333, 0.1657], ["Si", 0.5, 0.3333, 0.1657], ["Si", 0.6667, 0.6667, 0.1657], ["Si", 0.8333, 0.0, 0.1657], ["Si", 0.6667, 0.1667, 0.1657], ["Si", 0.8333, 0.5, 0.1657], ["Si", 0.0, 0.8333, 0.1657], ["Si", 0.0, 0.3333, 0.1657], ["C", 1.0, 0.5, 0.1793], ["C", 0.1667, 0.8333, 0.1793], ["C", 0.0, 0.0, 0.1793], ["C", 0.1667, 0.3333, 0.1793], ["C", 0.3333, 0.6667, 0.1793], ["C", 0.3333, 0.1667, 0.1793], ["C", 0.5, 0.5, 0.1793], ["C", 0.6667, 0.8333, 0.1793], ["C", 0.5, 1.0, 0.1793], ["C", 0.6667, 0.3333, 0.1793], ["C", 0.8333, 0.6667, 0.1793], ["C", 0.8333, 0.1667, 0.1793], ["Si", 1.0, 0.5, 0.2209], ["Si", 0.1667, 0.8333, 0.2209], ["Si", 0.0, 0.0, 0.2209], ["Si", 0.1667, 0.3333, 0.2209], ["Si", 0.3333, 0.6667, 0.2209], ["Si", 0.3333, 0.1667, 0.2209], ["Si", 0.5, 0.5, 0.2209], ["Si", 0.6667, 0.8333, 0.2209], ["Si", 0.5, 1.0, 0.2209], ["Si", 0.6667, 0.3333, 0.2209], ["Si", 0.8333, 0.6667, 0.2209], ["Si", 0.8333, 0.1667, 0.2209], ["C", 0.1667, 0.6667, 0.2347], ["C", 0.3333, 0.0, 0.2347], ["C", 0.1667, 0.1667, 0.2347], ["C", 0.3333, 0.5, 0.2347], ["C", 0.5, 0.8333, 0.2347], ["C", 0.5, 0.3333, 0.2347], ["C", 0.6667, 0.6667, 0.2347], ["C", 0.8333, 0.0, 0.2347], ["C", 0.6667, 0.1667, 0.2347], ["C", 0.8333, 0.5, 0.2347], ["C", 0.0, 0.8333, 0.2347], ["C", 0.0, 0.3333, 0.2347], ["H", 0.1667, 0.6667, 0.2582], ["H", 0.3333, 0.0, 0.2582], ["H", 0.1667, 0.1667, 0.2582], ["H", 0.3333, 0.5, 0.2582], ["H", 0.5, 0.8333, 0.2582], ["H", 0.5, 0.3333, 0.2582], ["H", 0.6667, 0.6667, 0.2582], ["H", 0.8333, 0.0, 0.2582], ["H", 0.6667, 0.1667, 0.2582], ["H", 0.8333, 0.5, 0.2582], ["H", 0.0, 0.8333, 0.2582], ["H", 0.0, 0.3333, 0.2582], ["O", 0.9558, 0.4955, 0.8614], ["Sn", 0.4977, 0.6695, 0.6615], ["O", 0.5041, 0.6928, 0.9122], ["Ta", 0.4884, 0.3289, 0.9368], ["O", 0.344, 0.1623, 0.6359], ["O", 0.6628, 0.4102, 0.7451], ["O", 0.1808, 0.5048, 0.9142], ["Sn", 0.9362, 0.6422, 0.8336], ["O", 0.7656, 0.4155, 0.6894], ["O", 0.1364, 0.9889, 0.9124], ["O", 0.5812, 0.0964, 0.7498], ["O", 0.092, 0.1012, 0.7484], ["O", 0.9621, 0.6565, 0.9128], ["O", 0.7722, 0.4584, 0.8119], ["Sn", 0.6638, 0.2527, 0.7213], ["O", 0.3428, 0.8565, 0.9131], ["O", 0.8357, 0.223, 0.7065], ["O", 0.8232, 0.0745, 0.7554], ["Ta", 0.4747, 0.8397, 0.9358], ["O", 0.1831, 0.3288, 0.6378], ["O", 0.152, 0.3372, 0.9648], ["O", 0.5217, 0.5896, 0.8598], ["O", 0.112, 0.8238, 0.853], ["Sn", 0.3442, 0.5425, 0.8849], ["O", 0.675, 0.6697, 0.6814], ["O", 0.3659, 0.2646, 0.7879], ["Sn", 0.6427, 0.474, 0.6651], ["O", 0.8531, 0.6851, 0.9647], ["O", 0.52, 0.1363, 0.6906], ["O", 0.4964, 0.4839, 0.9633], ["O", 0.8206, 0.6584, 0.6365], ["O", 0.9268, 0.2946, 0.8233], ["O", 0.6322, 0.1295, 0.806], ["O", 0.7901, 0.6042, 0.8656], ["O", 0.2219, 0.0551, 0.6834], ["O", 0.9043, 0.7958, 0.8142], ["O", 0.3444, 0.3623, 0.91], ["O", 0.356, 0.6927, 0.9642], ["Sn", 0.2565, 0.243, 0.6679], ["O", 0.0799, 0.333, 0.7482], ["O", 0.5011, 0.9863, 0.9641], ["O", 0.272, 0.6423, 0.856], ["O", 0.9956, 0.1731, 0.9157], ["Sn", 0.6941, 0.7567, 0.8258], ["O", 0.4056, 0.7817, 0.8034], ["O", 0.1285, 0.2758, 0.6966], ["O", 0.0718, 0.1349, 0.8116], ["O", 0.7035, 0.9233, 0.8069], ["Sn", 0.1835, 0.268, 0.7788], ["Ta", 0.7505, 0.2876, 0.8283], ["O", 0.5475, 0.8121, 0.7556], ["Ta", 0.967, 0.1292, 0.7248], ["Sn", 0.5315, 0.4321, 0.7707], ["O", 0.1796, 0.8417, 0.6365], ["Sn", 0.8807, 0.8312, 0.6685], ["O", 0.5714, 0.6126, 0.7939], ["O", 0.4482, 0.1768, 0.9104], ["O", 0.6611, 0.8308, 0.6379], ["O", 0.8667, 0.3539, 0.9167], ["Ta", 0.3901, 0.6444, 0.7729], ["O", 0.3858, 0.479, 0.7509], ["O", 0.3832, 0.6106, 0.6961], ["Sn", 0.6801, 0.6832, 0.8911], ["O", 0.9933, 0.987, 0.6384], ["O", 0.1018, 0.6317, 0.8139], ["O", 0.8552, 0.1664, 0.9641], ["O", 0.4852, 0.0035, 0.6363], ["O", 0.4512, 0.37, 0.6852], ["O", 0.2317, 0.1072, 0.861], ["O", 0.1478, 0.8344, 0.964], ["O", 0.0104, 0.4935, 0.9652], ["O", 0.976, 0.7351, 0.6871], ["Sn", 0.1127, 0.6876, 0.6691], ["O", 0.0687, 0.5031, 0.6904], ["O", 0.3435, 0.1897, 0.964], ["O", 0.251, 0.6328, 0.7482], ["O", 0.2442, 0.4662, 0.8006], ["O", 0.7684, 0.8513, 0.8638], ["Ta", 0.2865, 0.8174, 0.8285], ["O", 0.1788, 0.3573, 0.865], ["Sn", 0.1674, 0.1949, 0.892], ["Ta", 0.811, 0.4578, 0.8919], ["O", 0.686, 0.2911, 0.8673], ["O", 0.3011, 0.8349, 0.6858], ["O", 0.8422, 0.1888, 0.6391], ["O", 0.6715, 0.3447, 0.6364], ["O", 0.8959, 0.9764, 0.6983], ["Ta", 0.0368, 0.3763, 0.9373], ["O", 0.2448, 0.9356, 0.8042], ["O", 0.9985, 0.5124, 0.6378], ["O", 0.9789, 0.9832, 0.9641], ["O", 0.5054, 0.5108, 0.6353], ["O", 0.8361, 0.8388, 0.9196], ["Ta", 0.6477, 0.9966, 0.7745], ["O", 0.6561, 0.4882, 0.9118], ["O", 0.4045, 0.9561, 0.8562], ["O", 0.6678, 0.9814, 0.9177], ["Sn", 0.8868, 0.3408, 0.6688], ["Ta", 0.9987, 0.8082, 0.9366], ["Sn", 0.1088, 0.9835, 0.8246], ["O", 0.6382, 0.3296, 0.9627], ["Sn", 0.1173, 0.4633, 0.8344], ["O", 0.337, 0.6679, 0.637], ["Ta", 0.3651, 0.0146, 0.6679], ["Sn", 0.3074, 0.9965, 0.8888], ["O", 0.6732, 0.8609, 0.9648], ["Ta", 0.8294, 0.0049, 0.937], ["Sn", 0.2091, 0.477, 0.7174]]}, "structure_after_r2scan": {"lattice_angstrom": [[9.228, 5.328, 0.0], [-9.228, 5.328, 0.0], [0.0, 0.0, 45.599]], "sites_fractional": [["Si", 0.0005, 0.503, 0.6007], ["Si", 0.1686, 0.8365, 0.6002], ["Si", 0.9986, 0.9977, 0.6022], ["Si", 0.1711, 0.3326, 0.6018], ["Si", 0.3343, 0.6677, 0.6011], ["Si", 0.3354, 0.1657, 0.5999], ["Si", 0.5009, 0.5028, 0.5989], ["Si", 0.6665, 0.8358, 0.6015], ["Si", 0.4987, 0.0014, 0.6011], ["Si", 0.6671, 0.3352, 0.6007], ["Si", 0.8313, 0.6654, 0.6002], ["Si", 0.8356, 0.1726, 0.603], ["C", 0.1675, 0.6681, 0.5877], ["C", 0.3339, 0.0005, 0.5861], ["C", 0.1662, 0.1645, 0.5877], ["C", 0.3333, 0.5009, 0.5869], ["C", 0.5004, 0.8349, 0.5876], ["C", 0.5007, 0.3351, 0.5869], ["C", 0.6676, 0.6699, 0.5865], ["C", 0.834, 0.0035, 0.5889], ["C", 0.6678, 0.1681, 0.588], ["C", 0.8339, 0.5004, 0.5868], ["C", 0.9992, 0.8327, 0.5874], ["C", 0.0034, 0.3362, 0.5886], ["Si", 0.1668, 0.6667, 0.5459], ["Si", 0.3333, 0.9999, 0.5454], ["Si", 0.1662, 0.1659, 0.5461], ["Si", 0.333, 0.5, 0.5457], ["Si", 0.5001, 0.8336, 0.5461], ["Si", 0.5001, 0.3335, 0.5456], ["Si", 0.6669, 0.6676, 0.5455], ["Si", 0.8332, 0.0008, 0.5466], ["Si", 0.667, 0.1667, 0.5463], ["Si", 0.8334, 0.5, 0.5456], ["Si", 0.9998, 0.8333, 0.5459], ["Si", 0.0006, 0.3336, 0.5464], ["C", 0.1667, 0.5, 0.5321], ["C", 0.3333, 0.8333, 0.5321], ["C", 0.1667, 1.0, 0.5321], ["C", 0.3333, 0.3333, 0.5321], ["C", 0.5, 0.6667, 0.5321], ["C", 0.5, 0.1667, 0.5321], ["C", 0.6667, 0.5, 0.5321], ["C", 0.8333, 0.8333, 0.5321], ["C", 0.6667, 1.0, 0.5321], ["C", 0.8333, 0.3333, 0.5321], ["C", 0.0, 0.6667, 0.5321], ["C", 0.0, 0.1667, 0.5321], ["Si", 0.1667, 0.5, 0.4905], ["Si", 0.3333, 0.8333, 0.4905], ["Si", 0.1667, 1.0, 0.4905], ["Si", 0.3333, 0.3333, 0.4905], ["Si", 0.5, 0.6667, 0.4905], ["Si", 0.5, 0.1667, 0.4905], ["Si", 0.6667, 0.5, 0.4905], ["Si", 0.8333, 0.8333, 0.4905], ["Si", 0.6667, 1.0, 0.4905], ["Si", 0.8333, 0.3333, 0.4905], ["Si", 0.0, 0.6667, 0.4905], ["Si", 0.0, 0.1667, 0.4905], ["C", 0.1667, 0.6667, 0.4767], ["C", 0.3333, 0.0, 0.4767], ["C", 0.1667, 0.1667, 0.4767], ["C", 0.3333, 0.5, 0.4767], ["C", 0.5, 0.8333, 0.4767], ["C", 0.5, 0.3333, 0.4767], ["C", 0.6667, 0.6667, 0.4767], ["C", 0.8333, 0.0, 0.4767], ["C", 0.6667, 0.1667, 0.4767], ["C", 0.8333, 0.5, 0.4767], ["C", 0.0, 0.8333, 0.4767], ["C", 0.0, 0.3333, 0.4767], ["Si", 0.1667, 0.6667, 0.4353], ["Si", 0.3333, 0.0, 0.4353], ["Si", 0.1667, 0.1667, 0.4353], ["Si", 0.3333, 0.5, 0.4353], ["Si", 0.5, 0.8333, 0.4353], ["Si", 0.5, 0.3333, 0.4353], ["Si", 0.6667, 0.6667, 0.4353], ["Si", 0.8333, 0.0, 0.4353], ["Si", 0.6667, 0.1667, 0.4353], ["Si", 0.8333, 0.5, 0.4353], ["Si", 0.0, 0.8333, 0.4353], ["Si", 0.0, 0.3333, 0.4353], ["C", 1.0, 0.5, 0.4216], ["C", 0.1667, 0.8333, 0.4216], ["C", 0.0, 0.0, 0.4216], ["C", 0.1667, 0.3333, 0.4216], ["C", 0.3333, 0.6667, 0.4216], ["C", 0.3333, 0.1667, 0.4216], ["C", 0.5, 0.5, 0.4216], ["C", 0.6667, 0.8333, 0.4216], ["C", 0.5, 1.0, 0.4216], ["C", 0.6667, 0.3333, 0.4216], ["C", 0.8333, 0.6667, 0.4216], ["C", 0.8333, 0.1667, 0.4216], ["Si", 1.0, 0.5, 0.3801], ["Si", 0.1667, 0.8333, 0.3801], ["Si", 0.0, 0.0, 0.3801], ["Si", 0.1667, 0.3333, 0.3801], ["Si", 0.3333, 0.6667, 0.3801], ["Si", 0.3333, 0.1667, 0.3801], ["Si", 0.5, 0.5, 0.3801], ["Si", 0.6667, 0.8333, 0.3801], ["Si", 0.5, 1.0, 0.3801], ["Si", 0.6667, 0.3333, 0.3801], ["Si", 0.8333, 0.6667, 0.3801], ["Si", 0.8333, 0.1667, 0.3801], ["C", 0.1667, 0.6667, 0.3663], ["C", 0.3333, 0.0, 0.3663], ["C", 0.1667, 0.1667, 0.3663], ["C", 0.3333, 0.5, 0.3663], ["C", 0.5, 0.8333, 0.3663], ["C", 0.5, 0.3333, 0.3663], ["C", 0.6667, 0.6667, 0.3663], ["C", 0.8333, 0.0, 0.3663], ["C", 0.6667, 0.1667, 0.3663], ["C", 0.8333, 0.5, 0.3663], ["C", 0.0, 0.8333, 0.3663], ["C", 0.0, 0.3333, 0.3663], ["H", 0.1667, 0.6667, 0.3428], ["H", 0.3333, 0.0, 0.3428], ["H", 0.1667, 0.1667, 0.3428], ["H", 0.3333, 0.5, 0.3428], ["H", 0.5, 0.8333, 0.3428], ["H", 0.5, 0.3333, 0.3428], ["H", 0.6667, 0.6667, 0.3428], ["H", 0.8333, 0.0, 0.3428], ["H", 0.6667, 0.1667, 0.3428], ["H", 0.8333, 0.5, 0.3428], ["H", 0.0, 0.8333, 0.3428], ["H", 0.0, 0.3333, 0.3428], ["Si", 0.9988, 0.4969, 0.0009], ["Si", 0.1631, 0.8316, 0.9998], ["Si", 0.9958, 0.9946, 0.0001], ["Si", 0.1639, 0.331, 0.0005], ["Si", 0.3349, 0.6665, 0.0002], ["Si", 0.3322, 0.1664, 0.0001], ["Si", 0.497, 0.4948, 0.9987], ["Si", 0.6652, 0.8332, 0.0011], ["Si", 0.4991, 0.9964, 0.9998], ["Si", 0.6606, 0.3302, 0.9988], ["Si", 0.8327, 0.6659, 0.0002], ["Si", 0.8345, 0.1646, 0.0004], ["C", 0.1662, 0.6659, 0.0131], ["C", 0.332, 0.9982, 0.0128], ["C", 0.1635, 0.1632, 0.0131], ["C", 0.3322, 0.4981, 0.0131], ["C", 0.4994, 0.832, 0.0147], ["C", 0.4981, 0.3314, 0.0144], ["C", 0.6642, 0.6644, 0.0127], ["C", 0.8325, 0.9984, 0.0143], ["C", 0.6665, 0.1656, 0.0124], ["C", 0.8305, 0.497, 0.0127], ["C", 0.9985, 0.8315, 0.0144], ["C", 0.9981, 0.3311, 0.0147], ["Si", 0.1667, 0.6667, 0.0549], ["Si", 0.333, 0.9996, 0.0548], ["Si", 0.166, 0.1658, 0.0549], ["Si", 0.3334, 0.4996, 0.0548], ["Si", 0.4999, 0.8331, 0.0555], ["Si", 0.4998, 0.3331, 0.0552], ["Si", 0.6659, 0.6659, 0.0547], ["Si", 0.8333, 0.9998, 0.0555], ["Si", 0.6667, 0.1667, 0.0547], ["Si", 0.8323, 0.4991, 0.0548], ["Si", 0.9998, 0.8332, 0.0554], ["Si", 0.9994, 0.3327, 0.0556], ["C", 0.1667, 0.5, 0.0689], ["C", 0.3333, 0.8333, 0.0689], ["C", 0.1667, 1.0, 0.0689], ["C", 0.3333, 0.3333, 0.0689], ["C", 0.5, 0.6667, 0.0689], ["C", 0.5, 0.1667, 0.0689], ["C", 0.6667, 0.5, 0.0689], ["C", 0.8333, 0.8333, 0.0689], ["C", 0.6667, 1.0, 0.0689], ["C", 0.8333, 0.3333, 0.0689], ["C", 0.0, 0.6667, 0.0689], ["C", 0.0, 0.1667, 0.0689], ["Si", 0.1667, 0.5, 0.1104], ["Si", 0.3333, 0.8333, 0.1104], ["Si", 0.1667, 1.0, 0.1104], ["Si", 0.3333, 0.3333, 0.1104], ["Si", 0.5, 0.6667, 0.1104], ["Si", 0.5, 0.1667, 0.1104], ["Si", 0.6667, 0.5, 0.1104], ["Si", 0.8333, 0.8333, 0.1104], ["Si", 0.6667, 1.0, 0.1104], ["Si", 0.8333, 0.3333, 0.1104], ["Si", 0.0, 0.6667, 0.1104], ["Si", 0.0, 0.1667, 0.1104], ["C", 0.1667, 0.6667, 0.1243], ["C", 0.3333, 0.0, 0.1243], ["C", 0.1667, 0.1667, 0.1243], ["C", 0.3333, 0.5, 0.1243], ["C", 0.5, 0.8333, 0.1243], ["C", 0.5, 0.3333, 0.1243], ["C", 0.6667, 0.6667, 0.1243], ["C", 0.8333, 0.0, 0.1243], ["C", 0.6667, 0.1667, 0.1243], ["C", 0.8333, 0.5, 0.1243], ["C", 0.0, 0.8333, 0.1243], ["C", 0.0, 0.3333, 0.1243], ["Si", 0.1667, 0.6667, 0.1657], ["Si", 0.3333, 0.0, 0.1657], ["Si", 0.1667, 0.1667, 0.1657], ["Si", 0.3333, 0.5, 0.1657], ["Si", 0.5, 0.8333, 0.1657], ["Si", 0.5, 0.3333, 0.1657], ["Si", 0.6667, 0.6667, 0.1657], ["Si", 0.8333, 0.0, 0.1657], ["Si", 0.6667, 0.1667, 0.1657], ["Si", 0.8333, 0.5, 0.1657], ["Si", 0.0, 0.8333, 0.1657], ["Si", 0.0, 0.3333, 0.1657], ["C", 1.0, 0.5, 0.1793], ["C", 0.1667, 0.8333, 0.1793], ["C", 0.0, 0.0, 0.1793], ["C", 0.1667, 0.3333, 0.1793], ["C", 0.3333, 0.6667, 0.1793], ["C", 0.3333, 0.1667, 0.1793], ["C", 0.5, 0.5, 0.1793], ["C", 0.6667, 0.8333, 0.1793], ["C", 0.5, 1.0, 0.1793], ["C", 0.6667, 0.3333, 0.1793], ["C", 0.8333, 0.6667, 0.1793], ["C", 0.8333, 0.1667, 0.1793], ["Si", 1.0, 0.5, 0.2209], ["Si", 0.1667, 0.8333, 0.2209], ["Si", 0.0, 0.0, 0.2209], ["Si", 0.1667, 0.3333, 0.2209], ["Si", 0.3333, 0.6667, 0.2209], ["Si", 0.3333, 0.1667, 0.2209], ["Si", 0.5, 0.5, 0.2209], ["Si", 0.6667, 0.8333, 0.2209], ["Si", 0.5, 1.0, 0.2209], ["Si", 0.6667, 0.3333, 0.2209], ["Si", 0.8333, 0.6667, 0.2209], ["Si", 0.8333, 0.1667, 0.2209], ["C", 0.1667, 0.6667, 0.2347], ["C", 0.3333, 0.0, 0.2347], ["C", 0.1667, 0.1667, 0.2347], ["C", 0.3333, 0.5, 0.2347], ["C", 0.5, 0.8333, 0.2347], ["C", 0.5, 0.3333, 0.2347], ["C", 0.6667, 0.6667, 0.2347], ["C", 0.8333, 0.0, 0.2347], ["C", 0.6667, 0.1667, 0.2347], ["C", 0.8333, 0.5, 0.2347], ["C", 0.0, 0.8333, 0.2347], ["C", 0.0, 0.3333, 0.2347], ["H", 0.1667, 0.6667, 0.2582], ["H", 0.3333, 0.0, 0.2582], ["H", 0.1667, 0.1667, 0.2582], ["H", 0.3333, 0.5, 0.2582], ["H", 0.5, 0.8333, 0.2582], ["H", 0.5, 0.3333, 0.2582], ["H", 0.6667, 0.6667, 0.2582], ["H", 0.8333, 0.0, 0.2582], ["H", 0.6667, 0.1667, 0.2582], ["H", 0.8333, 0.5, 0.2582], ["H", 0.0, 0.8333, 0.2582], ["H", 0.0, 0.3333, 0.2582], ["O", 0.957, 0.4913, 0.8625], ["Sn", 0.4972, 0.6682, 0.6609], ["O", 0.4983, 0.682, 0.9132], ["Ta", 0.4831, 0.3169, 0.9382], ["O", 0.3445, 0.1604, 0.6358], ["O", 0.6408, 0.3868, 0.7457], ["O", 0.1685, 0.4892, 0.9145], ["Sn", 0.9867, 0.6793, 0.844], ["O", 0.7626, 0.4112, 0.6898], ["O", 0.1316, 0.9808, 0.9112], ["O", 0.5961, 0.0909, 0.751], ["O", 0.1146, 0.1174, 0.7455], ["O", 0.9562, 0.6477, 0.9124], ["O", 0.7088, 0.4083, 0.8079], ["Sn", 0.6663, 0.2471, 0.7219], ["O", 0.3366, 0.8437, 0.9147], ["O", 0.8436, 0.2264, 0.706], ["O", 0.8355, 0.074, 0.7532], ["Ta", 0.4724, 0.8306, 0.9368], ["O", 0.1839, 0.3291, 0.6374], ["O", 0.1481, 0.3297, 0.9649], ["O", 0.4986, 0.5324, 0.8656], ["O", 0.1677, 0.8239, 0.8623], ["Sn", 0.3353, 0.517, 0.8885], ["O", 0.6738, 0.6692, 0.6813], ["O", 0.3576, 0.2374, 0.7949], ["Sn", 0.6434, 0.474, 0.665], ["O", 0.8469, 0.6774, 0.9644], ["O", 0.5219, 0.1265, 0.6919], ["O", 0.4929, 0.4759, 0.9632], ["O", 0.8204, 0.6568, 0.6363], ["O", 0.9268, 0.3082, 0.8195], ["O", 0.6326, 0.1011, 0.8083], ["O", 0.7968, 0.6074, 0.8646], ["O", 0.226, 0.0586, 0.6837], ["O", 0.9611, 0.8241, 0.8203], ["O", 0.3271, 0.3377, 0.9127], ["O", 0.3535, 0.6832, 0.9645], ["Sn", 0.2592, 0.2445, 0.667], ["O", 0.0874, 0.3405, 0.7474], ["O", 0.4992, 0.9804, 0.9643], ["O", 0.2835, 0.6303, 0.8579], ["O", 0.9872, 0.1605, 0.9156], ["Sn", 0.748, 0.7755, 0.8225], ["O", 0.4344, 0.7724, 0.8067], ["O", 0.132, 0.2842, 0.695], ["O", 0.0787, 0.1351, 0.8078], ["O", 0.759, 0.942, 0.8043], ["Sn", 0.1985, 0.28, 0.7767], ["Ta", 0.7403, 0.2726, 0.8273], ["O", 0.568, 0.8015, 0.7577], ["Ta", 0.9776, 0.1337, 0.7229], ["Sn", 0.5513, 0.4055, 0.7813], ["O", 0.1793, 0.8438, 0.6362], ["Sn", 0.8759, 0.8302, 0.667], ["O", 0.6003, 0.6102, 0.7972], ["O", 0.4492, 0.1675, 0.9112], ["O", 0.6638, 0.8306, 0.638], ["O", 0.8562, 0.341, 0.9167], ["Ta", 0.4144, 0.6334, 0.7764], ["O", 0.402, 0.4532, 0.7599], ["O", 0.3894, 0.6045, 0.6969], ["Sn", 0.6658, 0.6668, 0.8901], ["O", 0.9947, 0.988, 0.6381], ["O", 0.1188, 0.6412, 0.8182], ["O", 0.8528, 0.1601, 0.9637], ["O", 0.4843, 0.0018, 0.6365], ["O", 0.4528, 0.365, 0.6846], ["O", 0.2446, 0.1065, 0.8608], ["O", 0.143, 0.8287, 0.9637], ["O", 0.0027, 0.4835, 0.9651], ["O", 0.9731, 0.7378, 0.6866], ["Sn", 0.1078, 0.6903, 0.668], ["O", 0.0657, 0.5101, 0.6909], ["O", 0.3389, 0.1785, 0.9644], ["O", 0.2803, 0.6257, 0.7505], ["O", 0.2492, 0.4636, 0.8028], ["O", 0.7313, 0.8299, 0.862], ["Ta", 0.3224, 0.8122, 0.8341], ["O", 0.1648, 0.3382, 0.8658], ["Sn", 0.1578, 0.1752, 0.8923], ["Ta", 0.803, 0.4457, 0.8927], ["O", 0.6852, 0.2855, 0.8664], ["O", 0.2963, 0.8318, 0.6857], ["O", 0.8422, 0.1888, 0.6391], ["O", 0.6735, 0.3449, 0.6366], ["O", 0.9027, 0.9783, 0.6974], ["Ta", 0.0264, 0.3611, 0.9384], ["O", 0.2762, 0.9279, 0.8083], ["O", 0.9984, 0.5127, 0.6378], ["O", 0.9735, 0.9733, 0.9638], ["O", 0.5049, 0.51, 0.6353], ["O", 0.8295, 0.8287, 0.9178], ["Ta", 0.6644, 0.989, 0.7744], ["O", 0.6534, 0.4762, 0.9114], ["O", 0.4397, 0.9599, 0.8596], ["O", 0.6626, 0.9715, 0.9173], ["Sn", 0.8847, 0.3417, 0.6681], ["Ta", 0.9925, 0.7991, 0.9368], ["Sn", 0.1859, 0.0404, 0.8184], ["O", 0.6357, 0.3226, 0.9631], ["Sn", 0.117, 0.4575, 0.8358], ["O", 0.336, 0.6661, 0.6372], ["Ta", 0.3664, 0.0141, 0.6681], ["Sn", 0.3128, 0.9867, 0.8898], ["O", 0.6692, 0.8532, 0.9648], ["Ta", 0.8228, 0.993, 0.9369], ["Sn", 0.2056, 0.4849, 0.7163]]}, "definitions": "The barrier for holes is the channel's valence edge less the insulator's, and that for electrons is the insulator's conduction edge less the channel's. By our own rule, the glass's valence edge passes over one filled level for every 20 anions, which in oxides usually puts it 0.2 to 0.7 eV under the highest, and with nitrogen can put it further. Its conduction edge passes over up to as many empty levels that are spread over fewer than ten atoms.", "run_times": ["r²SCAN and HSE06 on the channel's crystal (8 atoms): 8 s on 16 vCPUs (Intel Xeon).", "melt, quench and vibrations of the glass with PET-MAD, 6 runs (112 atoms): 1,865 to 2,452 s each on 4 vCPUs (AMD EPYC).", "r²SCAN relaxation of the glass in the DFT code, 6 runs (112 atoms): 153 to 952 s each on 16 vCPUs (AMD EPYC, Intel Xeon).", "levels of the glass in the DFT code, once with HSE06 and twice with dielectric-dependent PBE0, 6 runs (112 atoms): 381 to 1,181 s each on 16 vCPUs (AMD EPYC, Intel Xeon).", "melt and quench of the insulator on the channel with PET-MAD, 10 runs (276 atoms): 595 to 3,825 s each on 16 vCPUs (AMD EPYC, Intel Xeon).", "r²SCAN relaxation of the stack in the DFT code, 10 runs (372 atoms): 335 to 848 s each on 16 vCPUs (Intel Xeon)."]}